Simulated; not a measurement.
{"formula": "Hg2AsBr", "space_group": "Pmma", "property": "refractive index and optical absorption", "method": {"name": "r²SCAN+rVV10 by independent particles, moved to HSE06's gap, without excitons, local fields, phonons or spin–orbit coupling", "program": "dft", "known_error": "In our tests on 54 crystals with direct gaps over 1.2 eV, it missed the refractive index measured below the gap by 3% on average, while Abbe numbers were about a quarter too high, and absorption near the edge was often only half the measured."}, "notes": ["Local fields would lower the index and the absorption most for light polarised perpendicular to its layers. In our tests on four layered semiconductors, that index less the one within the layers was 0.2 to 0.6 too high, so a large birefringence may be half the real one, and a small one many times too small or of the wrong sign. If p, d or f levels of Hg form a band edge, spin–orbit coupling mixes them, which can brighten a weak or forbidden transition, though not one that parity forbids, and can shrink the spread between polarisations.", "The onsets share the error of HSE06's gap. In our tests on 150 semiconductors to which it gave 1 to 4 eV, HSE06 missed the measured gap by 0.3 eV on average, and was up to about 1 eV too narrow in ionic ones.", "The remaining notes are on the crystal's structure and ground state.", "Without spin–orbit coupling, a narrow gap in r²SCAN+rVV10 of a compound of Sb, Te, Hg or Tl can be too wide as well as too narrow."], "caution": "Some of these results are doubtful; see the notes after them.", "values": {"refractive_index_at_long_wavelengths": 2.89, "electronic_permittivity": 8.45, "refractive_index_at_589_nm": 3.62, "refractive_index_at_589_nm_by_polarisation": {"along a": 2.78, "along b": 4.96, "along c": 3.12}, "birefringence_at_long_wavelengths": 0.818, "birefringence_at_589_nm": 2.178, "abbe_number": null, "onset_of_direct_absorption_at_1_per_μm_eV": 1.29, "onset_above_band_gap_eV": 0.2, "onset_of_direct_absorption_at_10_per_μm_eV": 2.08, "direct_absorption_at_589_nm_per_μm": 12, "efficiency_of_an_ideal_solar_cell_0.5_μm_thick_by_direct_absorption_percent": 26.3}, "structure": {"cell": {"a": 7.231, "b": 4.727, "c": 6.988}, "sites": [["Hg", "2a", 0, 0, 0], ["Hg", "2f", 0.25, 0.5, 0.3814], ["As", "2e", 0.25, 0, 0.2486], ["Br", "2f", 0.25, 0.5, 0.7755]], "relaxed_in": "r²SCAN+rVV10", "starting_structure": "a calculated one from the Alexandria database"}, "ground_state": {"method": "r²SCAN+rVV10", "program": "dft", "energy_above_hull_meV_per_atom": 26, "magnetic_order": "none"}, "notes_on_the_results": {"notes": ["Every transition is moved up by 0.46 eV, which makes the least direct gap 1.09 eV, as in HSE06. That is also its band gap.", "The transition across r²SCAN+rVV10's least direct gap, at Γ, is forbidden or nearly so: its Kane energy 2|p|²/m is under 0.01 eV. The first transition at that point whose mean Kane energy is 1 eV or more lies 0.18 eV higher.", "Some polarisation reaches 1 per μm at 1.26 eV, and at 1.71 eV all of them do, a spread of 0.45 eV. By axis, it is first reached at 1.71 eV along a, 1.26 eV along b and 1.55 eV along c.", "Up to 8 eV, the mean ε₂, smoothed by 0.1 eV, has peaks of 7.7 at 2.5 eV, 9.4 at 4.8 eV and 6.3 at 6.9 eV.", "Light of 589 nm lies above the direct gap, so the index there is the real part of a complex one, which we haven't tested and which can change fast with the wavelength. The mean index doesn't rise from 656 nm to 486, where it is 3.34 and 3.15, so it has no Abbe number.", "The mean indices, the absorption, its onsets and the efficiency are from n and k averaged over the three principal polarisations, whose permittivities are the eigenvalues of the complex tensor. The electronic permittivity is the mean of those eigenvalues in the static limit, and so needn't be the mean index squared. At 589 nm the three polarisations have indices of 2.78, 3.12 and 4.96, and coefficients 4πk/λ of 3.8, 7.6 and 23 per μm. Where the polarisations differ much, a real film or powder can be far from their mean, depending on its grains' size and orientation.", "Sunlight (AM1.5G) offers 44.4 mA/cm² above the band gap of 1.09 eV, of which a film 500 nm thick on a mirror, with no reflection at its front, absorbs 35.9. With only the radiative loss of a perfect absorber with that gap, a film's efficiency would be 26.3%.", "Spin–orbit coupling, which is left out, widens the least direct gap by 0.07 eV, and may move the onsets by as much."]}, "run_times": {"this_property": ["HSE06 single point with band energies (8 atoms, 64 k-points, bands at 1 k-point): 13 s on 16 vCPUs (Intel Xeon).", "r²SCAN+rVV10 single point with independent-particle optics (8 atoms, 144 k-points, 72-point k-mesh for the optics, 105 bands, k·p interpolation between the k-points): 46 s on 4 vCPUs (AMD EPYC).", "r²SCAN+rVV10 single point with independent-particle optics (8 atoms, 144 k-points, 1 k-point for the optics, 14 empty bands): 20 s on 4 vCPUs (AMD EPYC).", "Together these used 7.9 vCPU-minutes."]}}